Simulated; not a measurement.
{"formula": "TlInTe2", "space_group": "I4/mcm", "property": "relaxed structure and ground state", "method": {"name": "B3LYP", "program": "dft", "in_general": "The crystal is relaxed with density functional theory in a plane-wave PAW code, using B3LYP, a hybrid functional that was fitted to molecules, with a fifth of exact exchange, with spin. DFT starts from a learned potential's guess (PET-MAD or PET-OMat) where that lies near the starting structure, and from the starting structure too where the guess goes far. A few collinear magnetic orders are tried wherever a moment survives, and the relaxation keeps the starting symmetry unless such an order lowers it. All this is at 0 K, for perfectly ordered crystals, without zero-point energy, spin–orbit coupling, a Hubbard U or long-range dispersion forces. Here r²SCAN relaxes each crystal first and searches its magnetic orders. B3LYP then relaxes it again on a coarser k-mesh, and its energy is corrected to the usual mesh by the change that r²SCAN shows between the two. In HSE06, where we tested it, that leaves an error of about 2 meV per atom in an insulator, and up to 20 in a metal. Where both functionals give a crystal no moments and a gap of over 0.15 eV, and r²SCAN shows that the coarser mesh displaces its structure, that is corrected in the same way.", "caveats": ["Spin–orbit coupling, which is left out, may narrow this gap. In our tests on 202 insulators with thallium, pooled over methods from PBE and r²SCAN to hybrids and G₀W₀, it took 0.15 eV off the gap in the median, and up to 1.0."]}, "structure": {"cell": {"a": 9.016, "c": 7.476}, "sites": [["Tl", "4a", 0, 0, 0.25], ["In", "4b", 0, 0.5, 0.25], ["Te", "8h", 0.1694, 0.6694, 0]], "relaxed_in": "B3LYP", "starting_structure": "a measured one from the Crystallography Open Database", "before_relaxation": {"space_group": "I4/mcm", "cell": {"a": 8.478, "c": 7.185}, "sites": [["Tl", "4a", 0, 0, 0.25], ["In", "4b", 0, 0.5, 0.25], ["Te", "8h", 0.18, 0.68, 0]]}}, "values": {"volume_Å3_per_atom": 37.98, "density_g_per_cm3": 6.28, "formation_energy_eV_per_atom": -0.499, "band_gap_eV": 1.87, "least_direct_gap_eV": 1.87, "magnetic_order": "none"}, "measured": ["Measured at an unlisted temperature: a = 8.478 Å and c = 7.185 Å (Banys et al., Materials Letters 9, 269, 1990; COD 1537729). The relaxed volume is 17.7% larger. In the measured cell, the relaxed fractional coordinates put every atom within 0.13 Å of its measured place."], "notes_on_the_results": {"notes": ["Relaxed TlInTe₂: space group I4/mcm, 8 atoms in the primitive cell, 37.98 Å³ per atom, 6.28 g/cm³", "Neighbours: Tl has 2 Tl at 3.74 Å (180° apart). In has 4 Te at 2.86 Å [InTe₄ tetrahedron, angles 98 to 115°]. Te has 2 In at 2.86 Å (82° apart). The shortest In–In distance is 3.74 Å.", "The strongest bonds, judged by their lengths, form chains, and the shortest contact between those is Tl–Te at 3.84 Å.", "Formation energy: −0.499 eV per atom, from hcp Tl (space group P6_3/mmc), tetragonal In (space group I4/mmm) and trigonal Te (space group P3_121).", "Magnetism: no moments.", "r²SCAN had relaxed the crystal to 34.09 Å³ per atom.", "Band gap (B3LYP): 1.87 eV, direct, at the zone-boundary point k = (1, 0, 0). Spin–orbit coupling, which is left out, may narrow this gap. In our tests on 202 insulators with thallium, pooled over methods from PBE and r²SCAN to hybrids and G₀W₀, it took 0.15 eV off the gap in the median, and up to 1.0. On this structure r²SCAN's gap is 1.27 eV, and direct. Here k is in the reciprocal axes of the conventional cell."]}, "run_times": {"this_calculation": ["r²SCAN single point, 3 runs (8 atoms): from 3 s (3×3×3 k-mesh) to 27 s (32 k-points, spin-polarised) on 4 vCPUs, summing to 35 s.", "r²SCAN relaxation, 2 runs (8 atoms): 29 s (32 k-points, 6 steps) and 59 s (144 k-points, 5 steps) on 4 vCPUs (Intel Xeon).", "B3LYP relaxation (8 atoms, 3×3×3 k-mesh, 5 steps): 3.6 min on 16 vCPUs (Intel Xeon).", "r²SCAN single point with band energies, 2 runs (8 atoms, 3×3×3 k-mesh): 7 s (bands at 12 k-points) and 9 s (bands at 36 k-points) on 4 vCPUs.", "B3LYP single point with band energies (8 atoms, 45 k-points, bands at 5 k-points): 47 s on 16 vCPUs (AMD EPYC).", "Together these used 79 vCPU-minutes."]}}